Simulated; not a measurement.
{"formula": "La2Ir4AlGe3", "space_group": "P-4m2", "property": "Mössbauer parameters", "of": {"nucleus": "193Ir"}, "method": {"name": "r²SCAN", "program": "dft", "known_error": "These runs use's own PAW data, which differ from the ground state's."}, "notes": ["Spin–orbit coupling is left out, which can move the gradients at and beside Ir. In our tests it moved some heavy elements' by next to nothing, and Bi's in Bi₂Se₃ by over half."], "values": {"sites": {"Ir1": {"isomer_shift_mm_per_s": -0.47, "quadrupole_splitting_mm_per_s": 1.28, "Vzz_1e21_V_per_m2": 8.29, "asymmetry": 0, "Vzz_axis": "along c"}, "Ir2": {"isomer_shift_mm_per_s": -0.46, "quadrupole_splitting_mm_per_s": 1.08, "Vzz_1e21_V_per_m2": 6.99, "asymmetry": 0, "Vzz_axis": "along c"}, "Ir3": {"isomer_shift_mm_per_s": 1.02, "quadrupole_splitting_mm_per_s": 2.32, "Vzz_1e21_V_per_m2": 15.0, "asymmetry": 0.14, "Vzz_axis": "at right angles to c"}}, "mean_isomer_shift_mm_per_s": 0.28}, "structure": {"cell": {"a": 4.239, "c": 10.389}, "sites": [["La", "2g", 0, 0.5, 0.2519], ["Ir", "1a", 0, 0, 0], ["Ir", "1b", 0.5, 0.5, 0], ["Ir", "2g", 0, 0.5, 0.632], ["Al", "1c", 0.5, 0.5, 0.5], ["Ge", "1d", 0, 0, 0.5], ["Ge", "2g", 0, 0.5, 0.872]], "relaxed_in": "r²SCAN", "starting_structure": "a calculated one from the Alexandria database"}, "ground_state": {"method": "r²SCAN", "program": "dft", "energy_above_hull_meV_per_atom": 27, "magnetic_order": "none"}, "notes_on_the_results": {"notes": ["The parameters are for atoms at rest. Velocities are for the γ ray of 73 keV. The splitting has the sign of eQVzz, for the ground level's tabulated quadrupole moment Q of +751 mb (Stone, IAEA, INDC(NDS)-0833, 2021). A site's number counts its element's sites in the structure's order.", "By Löwdin's projections in the DFT code, Ir1's d orbitals hold 8.07 electrons, and dxy + dx²−y² − (dxz + dyz)/2 − dz² is −0.20, with z along the axis of Vzz; Ir2's d orbitals hold 8.07 electrons, and dxy + dx²−y² − (dxz + dyz)/2 − dz² is −0.18, with z along the axis of Vzz; Ir3's d orbitals hold 8.17 electrons, and dxy + dx²−y² − (dxz + dyz)/2 − dz² is −0.05, with z along the axis of Vzz. These counts move charge from anions to cations, so they compare only between sites with like neighbours, and to about 0.03 electron. A positive imbalance makes Vzz more positive, but uneven p orbitals, which aren't counted, often outweigh it.", "The isomer shift is against Ir metal, from the density at the nucleus by a straight line that is fitted to the measured shifts of 7 sites. So few sites make the known error itself unsure, and five of them are complex ions, which we calculated in salts of our own choice."]}, "run_times": {"this_property": ["r²SCAN single point with electric field gradients (10 atoms, 2,250 k-points): 4.3 min on 4 vCPUs (Intel Xeon).", "r²SCAN single point with electric field gradients on a coarser k-mesh as a check (10 atoms, 968 k-points): 3.1 min on 4 vCPUs (Intel Xeon).", "r²SCAN single point (10 atoms, 486 k-points): 32 s on 4 vCPUs (AMD EPYC).", "Together these used 32 vCPU-minutes."]}}